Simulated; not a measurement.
{"formula": "Rh2Ge3", "space_group": "C2/m", "property": "optical response and colour of a metal", "method": {"name": "r²SCAN", "program": "dft", "known_error": "In our tests on 21 metals, its reflectance near 633 nm missed the measured one by 4 percentage points in the median, but by 19 to 28 in copper, TiN and AuAl₂, and in an earlier test by 38 in VN."}, "notes": ["The spectrum is that of independent particles, without local fields or spin–orbit coupling. The free electrons' damping isn't calculated, but taken as 0.1 eV. The transitions between bands are smeared by 0.1 eV, and their lifetimes, which would smooth peaks and dips, are left out.", "A reflectance is a flat surface's at normal incidence, and the colour is that of its mirror reflection in daylight. They and ε are means over polarisations. The film is free-standing and has that mean ε, and the sunlight is AM1.5G. The sphere is far smaller than the wavelength, and a value for a range is a mean over photon energy.", "The lowest plasmon is taken as the first energy at which ε₁ rises through zero with an ε₂ under 2, or under 5 if that zero is sharp. The strongest peak of energy loss can lie far higher. Over 8 eV ε₁ often grazes zero, so the plasmon can be many eV wide, and another zero could have counted. Its energy hasn't been tested against measurement."], "structure": {"cell": {"a": 12.518, "b": 3.362, "c": 9.132, "beta": 122.65}, "sites": [["Rh", "4i", 0.147, 0, 0.3585], ["Rh", "4i", 0.2528, 0, 0.1343], ["Ge", "4i", 0.0841, 0, 0.8154], ["Ge", "4i", 0.3846, 0, 0.464], ["Ge", "4i", 0.3927, 0, 0.8645]], "relaxed_in": "r²SCAN", "starting_structure": "a calculated one from the Alexandria database"}, "values": {"unscreened_plasma_energy_of_free_electrons_eV": 3.75, "least_unscreened_plasma_energy_over_polarisations_eV": 2.89, "polarisation_of_plasmon_and_onset": "in the direction in which the crystal conducts best", "lowest_plasmon_eV": 19.37, "interband_onset_eV": null, "reflectance_percent": {"450 nm": 48, "550 nm": 51, "633 nm": 50, "650 nm": 50}, "permittivity_at_633_nm": {"ε1": 11, "ε2": 21}, "interband_ε2": {"0.5 eV": 41, "0.75 eV": 31, "1 eV": 20, "1.25 eV": 17, "1.5 eV": 16, "2 eV": 22, "3 eV": 15, "5 eV": 13}, "colour_CIELAB": {"L*": 76, "a*": -1, "b*": 3, "C*": 3}, "sunlight_absorbed_by_an_opaque_piece_percent": 49, "daylight_through_a_10_nm_film_percent": 21, "width_of_hyperbolic_range_eV": 0.0, "absorption_of_a_small_sphere_in_water_um2_per_um3": {"400 to 700 nm": 11, "700 to 1350 nm": 5.4}, "mean_interband_ε2_from_800_to_2500_nm": 23}, "ground_state": {"method": "r²SCAN", "program": "dft", "energy_above_hull_meV_per_atom": 53, "magnetic_order": "none"}, "notes_on_the_results": {"notes": ["The free electrons' plasma energy is 3.75 eV (4.2 along b, 4.0 at 45° from a and 2.9 at 13° from c). The plasmon is given for light polarised in the direction in which the crystal conducts best. That polarisation's ε₁ first rises through zero at 1.06 eV, but with an ε₂ of 22 that is too damped to count as a plasmon. The lowest zero that is sharp, or has little loss, is the plasmon at 19.37 eV.", "Up to 8 eV, the mean ε₂ of the transitions between bands has a local peak of 22 at 2.1 eV. For light polarised in the direction in which the crystal conducts best, the ε₂ of the transitions between bands is already over 1 at 0.3 eV, the lowest energy that is looked at, so no onset is given. A clear window, in which it stays under 1 just above the plasmon, is looked for only where the plasmon lies under 5 eV.", "At 633 nm, depending on the polarisation, the reflectance runs from 49 to 52%, a contrast of 3 points.", "The absorption of a small sphere of it in water has no strong, clear peak between 0.5 and 5 eV, but rises to 39 μm² per μm³ by 5 eV. The sphere's plasmon needs ε₁ near −3.5 and a small ε₂.", "From 4.25 eV to 5.01 eV, ε₁ is negative for one polarisation and positive for another, and that is the widest of several such stretches. But to count as hyperbolic it has to be larger in size than ε₂ in both, and no such range is 0.05 eV wide. Within that stretch it comes nearest at 4.40 eV, where ε is −0.57 + 15i along a and 0.50 + 14i perpendicular to the ab plane."]}, "run_times": {"this_property": ["r²SCAN single point with independent-particle optics (10 atoms, 400 k-points, 147 bands, k·p interpolation between the k-points): 47 s on 16 vCPUs (AMD EPYC)."]}}